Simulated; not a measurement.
{"formula": "HgCdTe2", "space_group": "Pmn2_1", "property": "refractive index and optical absorption", "method": {"name": "r²SCAN with spin–orbit coupling, by independent particles, with the shift that would give HSE06's gap without the coupling, and without excitons, local fields or phonons", "program": "dft"}, "notes": ["Optical spectrum by independent particles, in the DFT code with r²SCAN and spin–orbit coupling, on the structure that r²SCAN+rVV10 relaxed, without excitons, local fields or phonons. Each transition is smeared by 0.1 eV, which limits how well an onset is placed.", "The remaining notes are on the crystal's structure and ground state.", "The ground state's two gaps alone don't show whether spin–orbit coupling has inverted the bands.", "With spin–orbit coupling a gap in r²SCAN+rVV10 is usually too narrow, unless the bands are inverted, so it needn't be nearer the real one than the gap without."], "caution": "Some of these results are doubtful; see the notes after them.", "structure": {"cell": {"a": 4.604, "b": 7.965, "c": 7.568}, "sites": [["Hg", "2a", 0, 0.0829, 0], ["Cd", "2a", 0, 0.4177, 0.4997], ["Te", "2a", 0, 0.0841, 0.3739], ["Te", "2a", 0, 0.4173, 0.8729]], "relaxed_in": "r²SCAN+rVV10", "starting_structure": "a calculated one from the Alexandria database"}, "values": {"refractive_index_at_589_nm": null, "onset_of_direct_absorption_at_1_per_μm_eV": null}, "ground_state": {"method": "r²SCAN+rVV10", "program": "dft", "energy_above_hull_meV_per_atom": 9, "magnetic_order": "none"}, "notes_on_the_results": {"notes": ["Since the unshifted direct gap with the coupling is so narrow, none of the figures in these notes is given as a value.", "Every transition is moved up by 0.38 eV, which without the coupling would make the least direct gap 0.72 eV, as in HSE06. The coupling narrows r²SCAN's least direct gap by 0.24 eV, to 0.10 eV, which the shift makes 0.48 eV. It narrows r²SCAN's band gap by 0.24 eV, and the same change turns the 0.72 eV in HSE06 into 0.48 eV.", "Averaged over polarisations, absorption reaches 1 per μm (10⁴ cm⁻¹) at 0.48 eV, which is at the band gap of 0.48 eV, and 10 per μm at 2.06 eV. At 589 nm (2.10 eV) it is 11 per μm.", "Up to 7 eV, the mean ε₂ has peaks of 2.3 at 1.3 eV, 10 at 3.8 eV and 9.5 at 5.7 eV.", "With the ions held, the mean permittivity is 12.17 in the static limit, for a long-wave index of 3.49 and a birefringence of 0.393. At 589 nm the mean refractive index is 3.21 (3.22 along a, 3.21 along b and 3.22 along c), with a birefringence of 0.004. That photon's energy lies above the direct gap, so the index there is the real part of a complex one, and can change fast with the wavelength. The mean index rises by 0.1539 from 656 to 486 nm, for an Abbe number of 14.4, which doesn't count, since the crystal absorbs at or near those wavelengths.", "Sunlight (AM1.5G) offers 66.8 mA/cm² above the band gap of 0.48 eV, of which a film 500 nm thick on a mirror, with no reflection at its front, absorbs 62.0. With only the radiative loss of a perfect absorber with that gap, the film's efficiency would be 12.7%.", "Without the coupling, by the same functional and shift, absorption would reach 1 per μm at 0.72 eV, which is at its band gap of 0.72 eV; at 589 nm the absorption would be 9.4 per μm and the index 3.18; the film's efficiency would be 22.8%.", "The shift exceeds the unshifted direct gap with the coupling, so the strength of the absorption near the edge is uncertain. The coupling could be strong enough here to have inverted the bands, which this crystal's symmetry wouldn't show. If it has, this isn't an ordinary insulator's spectrum. With the coupling the unshifted direct gap is under 0.15 eV. In this sum one k-point at so narrow a gap stands for its whole cell of the mesh, or is missed, so the absorption near the edge and the permittivity can be out several times over.", "The remaining notes are on the crystal's structure and ground state.", "In r²SCAN+rVV10, a gap as narrow as this crystal's is often half the real one, or less."], "on_the_method": {"known_error": "Our tests don't cover a spectrum that fails its checks."}}, "run_times": {"this_property": ["r²SCAN single point, 2 runs (8 atoms): 10 s (45 k-points) and 20 s (144 k-points) on 4 vCPUs.", "r²SCAN single point with band energies (8 atoms, 90 k-points, bands at 111 k-points): 14 s on 16 vCPUs (AMD EPYC).", "r²SCAN single point with band energies, 2 runs (8 atoms, 90 k-points, bands at 4 k-points): 15 to 18 s each on 4 vCPUs (AMD EPYC).", "HSE06 single point with band energies (8 atoms, 54 k-points, bands at 2 k-points): 25 s on 16 vCPUs (AMD EPYC).", "r²SCAN+SOC single point with band energies (8 atoms, 54 k-points, with a search for the band edges over many further k-points): 19 s on 16 vCPUs (AMD EPYC).", "r²SCAN+SOC ground state and band symmetries (8 atoms, 96 k-points): 80 s on 16 vCPUs (AMD EPYC).", "r²SCAN+SOC single point with independent-particle optics (8 atoms, 108 k-points, 2,916-point k-mesh for the optics, 96 empty bands): 15 min on 32 vCPUs (AMD EPYC).", "r²SCAN single point with independent-particle optics (8 atoms, 108 k-points, 2,916-point k-mesh for the optics, 48 empty bands): 4.3 min on 16 vCPUs (AMD EPYC).", "r²SCAN single point with independent-particle optics (8 atoms, 128 k-points, 48 empty bands): 14 min on 4 vCPUs (AMD EPYC).", "Together these used 11 vCPU-hours."]}}